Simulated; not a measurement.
{"formula": "ZnAs", "space_group": "Pbca", "property": "electric field gradients and quadrupole couplings", "method": {"name": "r²SCAN", "program": "dft", "known_error": "In our tests on 74 crystals, 83 quadrupole couplings of various elements lay typically 10% from the measured ones, and within 25% four times in five, though small ones can be far off."}, "notes": ["The gradients are for atoms at rest. Vzz is the tensor's principal value of largest size. A coupling is the size of eQVzz/h, for the isotope's tabulated quadrupole moment Q (Stone, IAEA, INDC(NDS)-0833, 2021)."], "caution": "Some of these results are doubtful; see the notes after them.", "structure": {"cell": {"a": 5.676, "b": 7.24, "c": 7.563}, "sites": [["Zn", "8c", 0.0361, 0.1149, 0.1333], ["As", "8c", 0.1367, 0.5738, 0.8991]], "relaxed_in": "r²SCAN", "starting_structure": "a measured one from the Crystallography Open Database"}, "values": {"sites": {"Zn": {"Vzz_1e21_V_per_m2": -4.98, "asymmetry": 0.92, "isotope": "67Zn", "quadrupole_coupling_size_MHz": 14.7, "highest_NQR_line_MHz": 3.93}, "As": {"Vzz_1e21_V_per_m2": 16.2, "asymmetry": 0.34, "Vzz_axis": "towards a neighbouring As", "isotope": "75As", "quadrupole_coupling_size_MHz": 122, "highest_NQR_line_MHz": 61.9}}}, "ground_state": {"method": "r²SCAN", "program": "dft", "energy_above_hull_meV_per_atom": 23, "magnetic_order": "none"}, "notes_on_the_results": {"notes": ["By Löwdin's projections, As's p orbital along the axis of Vzz holds 1.07 electrons, and the two across it 1.54 each on average. These counts move charge from anions to cations, so they compare only between sites with like neighbours, and to about 0.03 electron. In our tests such counts followed large changes of a gradient, but not always those of about 10%.", "Where the asymmetry is near 1, Vzz's sign and axis say little.", "The remaining notes are on the crystal's structure and ground state.", "At its size, the gap in r²SCAN is typically 20 to 40% too narrow, by our tests, and can be under half the real one."]}, "run_times": {"this_property": ["r²SCAN single point with electric field gradients (16 atoms, 120 k-points): 21 s on 4 vCPUs (AMD EPYC).", "r²SCAN single point (16 atoms, 120 k-points): 22 s on 4 vCPUs (AMD EPYC).", "Together these used 2.9 vCPU-minutes."]}}